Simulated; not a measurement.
{"formula": "C15H9Cl2NO3", "space_group": "P-1", "property": "Bader charges", "method": {"name": "r²SCAN+rVV10, with Bader's analysis of the density", "program": "our DFT code", "known_error": "In our tests on over 100 crystals, our DFT code's and VASP's mean charges of an element differed by 0.01 e in the median, and by about 0.3 e at most, in perchlorates, where our DFT code's match a calculation with all the electrons."}, "notes": ["Sites are numbered by element in the order of the structure's list, and are given only where an element's atoms differ by 0.05 e or more.", "A Bader charge is not an oxidation state: in a salt it's usually smaller, and in an alloy it also counts how the atoms share the space.", "Our own script averages the atoms' charges, and gives any maximum of the density on a bond between two like atoms of a non-metal or metalloid to those atoms.", "The remaining notes are on the crystal's structure and ground state.", "In a crystal of molecules, the gap in r²SCAN+rVV10 was typically 35 to 45% narrower than by G₀W₀ in our tests."], "values": {"mean_charges_e": {"C": 0.09, "H": 0.1, "O": -0.72, "N": 0.37, "Cl": -0.22}, "charges_of_unlike_sites_e": {"C1": 0.04, "C2": 0.04, "C3": -0.02, "C4": 0.05, "C5": 0.04, "C6": 0.06, "C7": -0.04, "C8": -0.05, "C9": 0.01, "C10": -0.03, "C11": 0.0, "C12": -0.02, "C13": 1.0, "C14": 0.21, "C15": 0.01, "H1": 0.1, "H2": 0.08, "H3": 0.12, "H4": 0.06, "H5": 0.09, "H6": 0.08, "H7": 0.12, "H8": 0.11, "H9": 0.17, "O1": -0.49, "O2": -1.18, "O3": -0.5}, "mean_basin_volumes_Å3": {"C": 9.9, "H": 5.9, "O": 16.2, "N": 6.9, "Cl": 29.8}}, "structure": {"cell": {"a": 7.09, "b": 8.595, "c": 11.556, "alpha": 89.66, "beta": 79.87, "gamma": 66.51}, "sites": [["C", "2i", 0.1353, 0.0084, 0.1548], ["C", "2i", 0.1442, 0.0237, 0.2734], ["C", "2i", 0.168, 0.852, 0.1054], ["C", "2i", 0.1829, 0.8861, 0.3428], ["C", "2i", 0.21, 0.7074, 0.1709], ["C", "2i", 0.2158, 0.7301, 0.2908], ["C", "2i", 0.2517, 0.5424, 0.1185], ["C", "2i", 0.2505, 0.5014, 0.0062], ["C", "2i", 0.2727, 0.3164, 0.647], ["C", "2i", 0.272, 0.3767, 0.7585], ["C", "2i", 0.302, 0.1489, 0.626], ["C", "2i", 0.3045, 0.2683, 0.8505], ["C", "2i", 0.3095, 0.3215, 0.9723], ["C", "2i", 0.3303, 0.0436, 0.7191], ["C", "2i", 0.3348, 0.0992, 0.8302], ["H", "2i", 0.1103, 0.1168, 0.1025], ["H", "2i", 0.1682, 0.8392, 0.0121], ["H", "2i", 0.1925, 0.8974, 0.4346], ["H", "2i", 0.2124, 0.5949, 0.9413], ["H", "2i", 0.2508, 0.5078, 0.7714], ["H", "2i", 0.2503, 0.4009, 0.5761], ["H", "2i", 0.2935, 0.4374, 0.1751], ["H", "2i", 0.3006, 0.101, 0.5401], ["H", "2i", 0.366, 0.0131, 0.8999], ["O", "2i", 0.3415, 0.7861, 0.7852], ["O", "2i", 0.3623, 0.2122, 0.043], ["O", "2i", 0.3746, 0.8146, 0.5973], ["N", "2i", 0.3514, 0.8689, 0.6992], ["Cl", "2i", 0.1101, 0.218, 0.3355], ["Cl", "2i", 0.2729, 0.5606, 0.3791]], "relaxed_in": "r²SCAN+rVV10", "starting_structure": "a measured one from the Crystallography Open Database"}, "ground_state": {"method": "r²SCAN+rVV10", "program": "our DFT code", "energy_above_hull_meV_per_atom": 398, "magnetic_order": "none"}, "run_times": {"this_property": ["Our DFT code, r²SCAN+rVV10 single point with Bader charges (60 atoms, 80 k-points): 76 s on 16 vCPUs (Intel Xeon)."]}}